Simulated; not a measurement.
{"formula": "LaGa3(BO3)4", "space_group": "R32", "property": "effective masses", "method": {"name": "r²SCAN without spin–orbit coupling or phonons, as the bare bands' conductivity masses, averaged over each edge's carriers at 300 K", "program": "The DFT code and BoltzTraP2 26.3.1", "known_error": "We have no test on bands as narrow as its holes', whose masses depend strongly on the functional, and whose real carriers often hop as small polarons, while in our tests the electrons' masses of 12 semiconductors were 8% off HSE06's."}, "notes": ["A carrier's mass is the harmonic mean over directions.", "The distance to the next band is the least at one k-point, among the states within 0.1 eV of the edge.", "Coordinates of k are in the reciprocal axes of the conventional cell.", "The remaining notes are on the crystal's structure and ground state.", "The gap in r²SCAN is typically 20 to 30% too narrow, by our tests."], "caution": "Some of these results are doubtful; see the notes after them.", "structure": {"cell": {"a": 9.532, "c": 7.557}, "sites": [["La", "3a", 0, 0, 0], ["Ga", "9d", 0.553, 0, 0], ["B", "3b", 0, 0, 0.5], ["B", "9e", 0.4433, 0, 0.5], ["O", "9e", 0.5891, 0, 0.5], ["O", "9e", 0.8544, 0, 0.5], ["O", "18f", 0.0289, 0.2179, 0.1903]], "relaxed_in": "r²SCAN", "starting_structure": "a calculated one from the Alexandria database"}, "values": {"electron_mass_mₑ": 1.9, "electron_masses_by_direction_mₑ": {"in the ab plane": 1.6, "along c": 2.9}, "electron_density_of_states_mass_mₑ": 2.7, "effective_density_of_conduction_states_at_300_K_per_cm3": 1.1e+20, "conduction_bottom_at": "near k = (0.02, 0, 0.62)", "distance_to_the_next_conduction_band_eV": 0.25, "hole_mass_mₑ": 5.2, "hole_masses_by_direction_mₑ": {"in the ab plane": 3.8, "along c": 19}, "hole_density_of_states_mass_mₑ": 6.9, "effective_density_of_valence_states_at_300_K_per_cm3": 4.6e+20, "valence_top_at": "zone-boundary point k = (0, 1, 0.5)", "distance_to_the_next_valence_band_eV": 0.29}, "ground_state": {"method": "r²SCAN", "program": "dft", "energy_above_hull_meV_per_atom": 12, "magnetic_order": "none"}, "notes_on_the_results": {"notes": ["HSE06 puts the conduction bottom at Γ, so the electrons' masses may differ from these."]}, "run_times": {"this_property": ["r²SCAN single point with band energies, 3 runs (20 atoms, 54 k-points): from 12 s (bands at 1 k-point) to 22 s (bands at 44 k-points) on 4 vCPUs (AMD EPYC), summing to 51 s.", "r²SCAN single point with band energies, 3 runs (20 atoms, 54 k-points): from 25 s (bands at 320 k-points) to 30 s (bands at 277 k-points) on 16 vCPUs (AMD EPYC), summing to 81 s.", "BoltzTraP2, band interpolation and Boltzmann transport (20 atoms, 11 bands, 309 irreducible k-points): 10 s on 4 vCPUs (AMD EPYC).", "Together these used 26 vCPU-minutes."]}}